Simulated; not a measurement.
{"formula": "Y6MnBi2", "space_group": "P-62m", "property": "magnetic ground state among collinear orders", "method": {"name": "r²SCAN+rVV10", "program": "dft", "known_error": "On metals of V to Ni other than oxides and halides in our tests, it told rightly whether a magnet has a net moment or is an antiferromagnet in 82 of 96, made strong magnets' net moments 14% too large on average, and gave moments to 13 of 22 that have no magnetic order. Its competing phases and elements may have used any of our builds. Put on one zero, their energies agreed within 0.13 meV per atom in nine of ten, but about one magnetic run in fifty ended in another state."}, "notes": ["The moments are spins alone, and a site's is that within a sphere whose radius is about 0.4 of its atom's shortest bond.", "A label such as Y1 counts that element's sites, in the structure's order.", "The values with spin–orbit coupling rest on a further run, with no atom moved and the spins started along c. All the others leave it out.", "The polarisation is averaged over about 0.1 eV.", "Moments that are too large can reverse the polarisation's sign, as they do in iron.", "In our tests, without rVV10, r²SCAN made most magnetic metals' net moments too large, a few by over half. A weak moment can be several times too large, and even a large one may not be real."], "caution": "Some of these results are doubtful; see the notes after them.", "structure": {"cell": {"a": 8.248, "c": 4.405}, "sites": [["Y", "3f", 0.4025, 0, 0], ["Y", "3g", 0.7614, 0, 0.5], ["Mn", "1a", 0, 0, 0], ["Bi", "2d", "1/3", "2/3", 0.5]], "relaxed_in": "r²SCAN+rVV10", "starting_structure": "a calculated one from the Materials Project"}, "values": {"magnetic_order": "ferrimagnetic", "kind_of_order_is_decided_in_this_method": true, "net_moment_μB_per_formula_unit": 1.33, "magnetisation_T": 0.06, "site_moments_μB": {"Y1": 0.43, "Y2": 0.35, "Mn": -3.9}, "spin_polarisation_at_fermi_level_percent": 26, "with_spin_orbit": {"sizes_of_spin_moments_μB": {"Y": 0.39, "Mn": 3.89}, "net_spin_moment_μB_per_formula_unit": 1.33}, "without_it_on_the_same_k_points": {"sizes_of_spin_moments_μB": {"Y": 0.39, "Mn": 3.9}, "net_spin_moment_μB_per_formula_unit": 1.33}, "list_of_orders": [{"order": "parallel spins on Mn", "energy_meV_per_magnetic_atom": 0}, {"order": "spins opposed in none of the Mn–Mn pairs at 4.41 Å and 1/3 at 8.25 Å", "energy_meV_per_magnetic_atom": 62}, {"order": "spins opposed in none of the Mn–Mn pairs at 4.41 Å and 2/3 at 8.25 Å", "energy_meV_per_magnetic_atom": 127}, {"order": "spins opposed in all of the Mn–Mn pairs at 4.41 Å and none at 8.25 Å", "energy_meV_per_magnetic_atom": 268}]}, "ground_state": {"method": "r²SCAN+rVV10", "program": "dft", "energy_above_hull_meV_per_atom": 0}, "notes_on_the_results": {"notes": ["By their coarse meshes of k-points, the list's energies can be several meV off.", "The largest moments, on Mn, are outweighed by an opposed spin that is spread over the other atoms and between them.", "This is the lowest state found from six collinear starts. The list's distances and energies, per Mn, are from rougher runs with fewer k-points, on the structure relaxed from parallel spins. With the two compared states relaxed and with the full k-points, the best other state of short period whose large spins aren't parallel (spins opposed in none of the pairs at 4.41 Å and 2/3 at 8.25 Å) lies 119 meV per Mn higher. An order that turns over less often, as with two layers up and two down, or unevenly, as with one spin in four, lies closer to parallel spins, at +58 meV per Mn with the full k-points, but isn't counted as the best other state. The list leaves out further states, from +307 up."]}}